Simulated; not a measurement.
{"formula": "Sr2AgGe", "space_group": "P2_1/m", "property": "Bader charges", "method": {"name": "r²SCAN, with Bader's analysis of the density", "program": "our DFT code", "known_error": "In our tests on over 100 crystals, our DFT code's and VASP's mean charges of an element differed by 0.01 e in the median, and by about 0.3 e at most, in perchlorates, where our DFT code's match a calculation with all the electrons."}, "notes": ["A Bader charge is not an oxidation state: in a salt it's usually smaller, and in an alloy it also counts how the atoms share the space.", "Our own script averages the atoms' charges, and gives any maximum of the density on a bond between two like atoms of a non-metal or metalloid to those atoms.", "Electrons between the atoms, as in an electride, count as an atom's unless the density has a maximum there."], "structure": {"cell": {"a": 6.229, "b": 4.71, "c": 8.839, "beta": 109.94}, "sites": [["Sr", "2e", 0.205, 0.25, 0.4312], ["Sr", "2e", 0.7136, 0.25, 0.9274], ["Ag", "2e", 0.6628, 0.25, 0.2772], ["Ge", "2e", 0.1505, 0.25, 0.7871]], "relaxed_in": "r²SCAN", "starting_structure": "a calculated one from the Alexandria database"}, "values": {"mean_charges_e": {"Sr": 1.32, "Ag": -1.06, "Ge": -1.59}, "mean_basin_volumes_Å3": {"Sr": 22.6, "Ag": 36.2, "Ge": 40.6}}, "ground_state": {"method": "r²SCAN", "program": "our DFT code", "energy_above_hull_meV_per_atom": 56, "magnetic_order": "none"}, "run_times": {"this_property": ["Our DFT code, r²SCAN single point with Bader charges (8 atoms, 378 k-points): 13 s on 16 vCPUs (AMD EPYC)."]}}